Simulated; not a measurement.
{"formula": "LaNi5Al7", "space_group": "Imm2", "property": "relaxed structure and formation energy", "method": {"name": "r²SCAN", "program": "dft", "known_error": "On alloys and other crystals with few anions or none in our tests, it missed measured formation enthalpies by 0.05 eV per atom and volumes by 1.5% on average. Its competing phases and elements may have used any of our builds. Put on one zero, their energies agreed within 0.13 meV per atom in nine of ten, but about one magnetic run in fifty ended in another state."}, "notes": ["A learned potential took the relaxation's first steps, and DFT finished it. No distortion of lower symmetry was looked for, except any that an order of spins or orbitals brings, so the crystal may be unstable against one.", "The hull is built from a list of measured and predicted phases of these elements, in the same method. Most of those were relaxed by a learned potential and then loosely by DFT, which in a few left the potential's cell as it was.", "In our tests the cohesive energies of 22 transition metals missed by 0.4 eV per atom on average, and a compound carries its elements' errors in proportion.", "The states at the Fermi level are averaged over about 0.1 eV.", "A label such as Ni1 counts that element's sites, in the structure's order.", "The formation energy is relative to double hcp La, ferromagnetic fcc Ni and fcc Al.", "Our list of phases has no other structure of this formula, so none was compared."], "structure": {"cell": {"a": 4.973, "b": 8.732, "c": 8.556}, "sites": [["La", "2a", 0, 0, 0], ["Ni", "2b", 0, 0.5, 0.2746], ["Ni", "8e", 0.2485, 0.2584, 0.7571], ["Al", "2a", 0, 0, 0.3537], ["Al", "2a", 0, 0, 0.6612], ["Al", "2b", 0, 0.5, 0.737], ["Al", "4d", 0, 0.2847, 0.4983], ["Al", "4d", 0, 0.3483, 0.0253]], "relaxed_in": "r²SCAN", "before_relaxation": {"source": "a guess, made by putting other elements into a known structure and scaling its cell", "space_group": "Imm2", "cell": {"a": 5.068, "b": 8.777, "c": 8.602}, "sites": [["La", "2a", 0, 0, 0], ["Ni", "2b", 0, 0.5, 0.2742], ["Ni", "8e", 0.248, 0.2593, 0.7523], ["Al", "2a", 0, 0, 0.3506], ["Al", "2a", 0, 0, 0.6632], ["Al", "2b", 0, 0.5, 0.7307], ["Al", "4d", 0, 0.2923, 0.4928], ["Al", "4d", 0, 0.3452, 0.0193]]}}, "values": {"formation_energy_eV_per_atom": -0.547, "energy_above_hull_meV_per_atom": 112, "cohesive_energy_eV_per_atom": 4.57, "band_gap_eV": 0.0, "states_at_fermi_level_per_eV_per_atom": 0.35, "unenhanced_sommerfeld_coefficient_mJ_per_K2_per_mol_of_atoms": 0.82, "density_g_per_cm3": 5.55, "volume_Å3_per_atom": 14.29, "magnetic_order": "none", "dimensions_of_bonding": 3, "is_polar": true, "nearest_neighbours_Å": {"Ni–Al": 2.44, "Al–Al": 2.63, "La–Al": 2.9}, "neighbours": {"La": "10 Al at 2.90 to 3.21 Å and 10 Ni (2 at 3.15, 4 at 3.29 and 4 at 3.31 Å)", "Ni1": "6 Al (2 at 2.51, 2 at 2.67 and 2 at 2.68 Å), 4 Ni at 2.58 Å and 2 La at 3.15 Å [distorted icosahedron]", "Ni2": "7 Al at 2.44 to 2.72 Å, 3 Ni (1 at 2.47, 1 at 2.50 and 1 at 2.58 Å) and 2 La at 3.29 and 3.31 Å [icosahedron]", "Al1": "4 Ni at 2.59 Å, 9 Al (5 at 2.63 to 2.78 and 4 at 3.18 Å) and 1 La at 3.03 Å", "Al2": "7 Al (1 at 2.63, 2 at 2.85 and 4 at 3.05 Å), 6 Ni (2 at 2.67 and 4 at 2.70 Å) and 1 La at 2.90 Å", "Al3": "4 Ni at 2.45 Å, 6 Al (2 at 2.68, 2 at 2.78 and 2 at 2.80 Å) and 2 La at 3.21 Å [distorted icosahedron]", "Al4": "5 Ni (2 at 2.44, 2 at 2.55 and 1 at 2.68 Å), 5 Al (2 at 2.75, 2 at 2.78 and 1 at 2.85 Å) and 2 La at 3.12 Å [distorted icosahedron]", "Al5": "5 Ni (1 at 2.51, 2 at 2.52 and 2 at 2.72 Å), 8 Al at 2.65 to 3.18 Å and 1 La at 3.05 Å"}, "lowest_mixture_of_other_formulas": [{"formula": "NiAl", "space_group": "Pm-3m", "share_of_atoms": 0.462, "formation_energy_eV_per_atom": -0.676, "structure_is_from": "the Materials Project"}, {"formula": "LaNi2Al5", "space_group": "Immm", "share_of_atoms": 0.308, "formation_energy_eV_per_atom": -0.636, "structure_is_from": "the Materials Project"}, {"formula": "LaNi2Al3", "space_group": "Cmcm", "share_of_atoms": 0.231, "formation_energy_eV_per_atom": -0.654, "structure_is_from": "the Materials Project"}], "energy_above_that_mixture_meV_per_atom": 112}, "notes_on_the_results": {"notes": ["No lower state came from starting with parallel or opposed spins."]}, "run_times": {"relaxation_and_ground_state": ["The learned potential PET-OMat, first guess at the structure, which DFT may not use (13 atoms): 10 s on 4 vCPUs (AMD EPYC).", "r²SCAN single point, 6 runs (13 atoms): from 15 s (45 k-points, spin-polarised) to 30 s (160 k-points, spin-polarised, light settings) on 4 vCPUs (AMD EPYC), summing to 2.2 min.", "r²SCAN single point, 5 runs: from 6 s (13 atoms, 500 k-points) to 15 s (13 atoms, 160 k-points, spin-polarised, light settings) on 16 vCPUs (AMD EPYC), summing to 57 s.", "r²SCAN relaxation (13 atoms, 256 k-points, 5 steps): 16 s on 16 vCPUs (AMD EPYC).", "r²SCAN single point with band energies (13 atoms, 256 k-points, bands at 228 k-points): 18 s on 16 vCPUs (AMD EPYC).", "Together these used 34 vCPU-minutes."]}}